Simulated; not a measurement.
{"material": "Fd-3m LaNi₂(111) on Pm-3m PdCu₃(111)", "family": "joints between two conductors", "design": {"substrate": "PdCu3", "film": "LaNi2", "fit": 1}, "method": "One abrupt interface between two stoichiometric slabs in vacuum, at 0 K, with the film strained to the substrate. Indices are on the axes of each space group's standard setting. Each crystal was relaxed beforehand in r²SCAN+rVV10 in VASP. The learned potential PET-MAD ranked its faces and endings, and with D3 chose the arrangement, and but for magnetic metals and some other magnets set the film's thinning and inner displacements and each slab's far face, which DFT holds as they are. r²SCAN+rVV10 in our DFT code (PAW, 480 eV, dipole correction) relaxed up to 6 Å on each side of the interface, and the same atoms of each slab alone, for up to three pairs of endings. The values are those of the pair with the highest work of separation less the cost of its two cuts, which is the potential's less what the bare slabs gain in DFT.", "check_against_measurements": {"summary": "The works were compared with published values for 30 pairs. The 6 pairs of solid elements, whose values rest on estimated surface energies, were 0.27 J/m² off (root mean square), but the 24 of a metal on a carbide, nitride or boride, mostly measured as liquid drops and then raised by 28% (the median by which the solid metals' calculated surface energies exceed their liquids' measured surface tensions), were 1.3 J/m² too high on average, and their differences hardly beat predicting none (1.15 against 1.26 J/m²). The work functions of 41 faces, nearly all of elements, were 0.31 eV off, and 0.11 eV too low on average. Works between other compounds, and the distance, are unchecked. About a fifth of the library was added after this comparison: most of its magnets, ordered alloys and semimetals, every crystal of over 24 atoms, and those with Pr, Nd or a noble gas.", "properties": {"work of separation": {"bar": "missed, with an error in a change of 1.18 J/m², against a bar of 0.45 and 1.44 for predicting no change", "least_change_taken_as_resolved": "1.45 J/m²"}, "contact potential": {"bar": "missed, with an error in a change of 0.41 eV, against a bar of 0.30 and 0.82 for predicting no change", "least_change_taken_as_resolved": "0.45 eV"}}}, "warnings": ["Nothing tests how far the two crystals would react in time, or whether this interface could be grown. Other faces, endings or oxygen contents can give very different values."], "substrate": {"formula": "PdCu3", "space_group": "Pm-3m", "lattice_lengths_A": [3.665, 3.665, 3.665], "face": "(111)", "cells_in_the_ending": 1, "outer_planes_before_relaxing": "PdCu₃, PdCu₃ at 2.1 Å", "on_the_relaxed_bare_face": "each element's outermost atom lies at a depth of 0.0 Å for Pd and 0.1 Å for Cu", "bare_work_function_eV": 4.92}, "film": {"formula": "LaNi2", "space_group": "Fd-3m", "lattice_lengths_A": [7.277, 7.277, 7.277], "face": "(111)", "cells_in_the_ending": 1, "outer_planes_before_relaxing": "Ni, La at 0.5 Å, Ni₃ at 2.1 Å", "on_the_relaxed_bare_face": "each element's outermost atom lies at a depth of 0.0 Å for La and 0.2 Å for Ni", "note": "The lattice lengths are the unstrained crystal's, and the bare levels the strained film's.", "bare_work_function_eV": 3.4}, "fit": "1 cell of LaNi₂(111) on 1 of PdCu₃(111), with [1-10] along [10-1], in 23.3 Å² and 42 atoms; the film is strained by +0.7% and +0.7% in the plane and −0.7% along its normal", "values": {"work_of_separation_J_per_m2": 2.89, "shortest_distance_across_A": 2.51, "contact_potential_eV": -1.52}, "standard_errors": {}, "definitions": {"work_of_separation_J_per_m2": "The energy to part the interface into two relaxed slabs, with the film still strained.", "shortest_distance_across_A": "The shortest distance between an atom of the substrate and one of the film.", "contact_potential_eV": "The film's work function less the substrate's, on the bare faces that join."}, "search": ["the learned potential PET-MAD, with D3's dispersion, relaxed 32 placings of 2 pairs of endings, and has a work of separation of 3.17 J/m² for this one", "PdCu₃ ends, before relaxing and in one cell of its face, in PdCu₃, PdCu₃ at 2.1 Å", "LaNi₂ ends, before relaxing and in one cell of its face, in Ni, La at 0.5 Å, Ni₃ at 2.1 Å"], "other_endings": ["in the same DFT with LaNi₂ ending in La, Ni₃ at 1.6 Å, which ranks 0.80 J/m² behind: contact potential −2.47 eV and work of separation 2.07 J/m², with a bare work function of 2.45 eV for LaNi₂ and La–Pd nearest across (its joined cell's furthest atom, of La, moved 0.14 Å)"], "bonding": "shortest distance across 2.51 Å (Ni–Cu, the film's atom first); contacts within 1.17 times their covalent radii and 0.7 Å of both atoms' shortest: Ni–Cu 12.9 per nm² at 2.51–2.53 Å, La–Cu 12.9 per nm² at 2.83–2.85 Å", "structure": {"cell_A": [[5.183, 0.0, 0.0], [-2.592, 4.489, 0.0], [0.0, 0.0, 38.4]], "symbols": "Pd Cu Cu Cu Pd Cu Cu Cu Pd Cu Cu Cu Pd Cu Cu Cu Pd Cu Cu Cu Pd Cu Cu Cu La Ni Ni Ni La Ni La Ni Ni Ni La Ni La Ni Ni Ni La Ni", "substrate_atoms": 24, "positions_from_the_learned_potential_A": [[2.59, 1.5, 7.15], [-1.32, 3.76, 7.21], [-0.0, 1.47, 7.2], [1.32, 3.76, 7.2], [-0.0, 3.0, 9.27], [3.88, 0.76, 9.27], [2.59, 2.99, 9.27], [1.3, 0.76, 9.27], [0.0, 0.0, 11.36], [1.29, 2.25, 11.37], [-0.0, 4.49, 11.37], [-1.3, 2.25, 11.37], [2.59, 1.5, 13.48], [-1.3, 3.74, 13.44], [-0.0, 1.49, 13.44], [1.3, 3.74, 13.44], [0.0, 2.99, 15.53], [3.93, 0.72, 15.55], [2.59, 3.04, 15.55], [1.25, 0.72, 15.55], [2.59, 4.49, 17.96], [1.36, 2.2, 17.54], [2.59, 0.07, 17.54], [3.83, 2.21, 17.54], [0.02, 0.01, 31.25], [-1.25, 2.26, 29.74], [0.03, 4.46, 29.74], [1.3, 2.25, 29.74], [-2.57, 4.48, 28.15], [0.02, 2.99, 27.67], [2.61, 1.49, 27.17], [1.32, 3.73, 25.62], [0.02, 1.5, 25.61], [-1.28, 3.74, 25.61], [2.62, 1.5, 24.01], [0.02, 0.0, 23.58], [0.02, 3.0, 23.02], [1.28, 0.73, 21.51], [2.61, 3.03, 21.51], [3.93, 0.73, 21.51], [0.01, 2.99, 19.87], [2.6, 1.49, 19.6]], "relaxed_positions_A": [[2.59, 1.5, 7.15], [-1.32, 3.76, 7.21], [-0.0, 1.47, 7.2], [1.32, 3.76, 7.2], [-0.0, 3.0, 9.27], [3.88, 0.76, 9.27], [2.59, 2.99, 9.27], [1.3, 0.76, 9.27], [0.0, 0.0, 11.36], [1.29, 2.25, 11.37], [-0.0, 4.49, 11.37], [-1.3, 2.25, 11.37], [2.59, 1.5, 13.49], [-1.29, 3.74, 13.46], [0.0, 1.49, 13.45], [1.3, 3.74, 13.45], [0.02, 2.99, 15.54], [3.94, 0.72, 15.56], [2.61, 3.03, 15.57], [1.27, 0.72, 15.57], [2.61, 4.48, 17.95], [1.37, 2.2, 17.57], [2.61, 0.06, 17.56], [3.85, 2.2, 17.56], [0.02, 0.01, 31.32], [-1.25, 2.25, 29.81], [0.03, 4.46, 29.81], [1.3, 2.25, 29.81], [-2.56, 4.48, 28.23], [0.03, 2.98, 27.74], [2.62, 1.49, 27.25], [1.32, 3.73, 25.69], [0.02, 1.49, 25.69], [-1.28, 3.74, 25.68], [2.61, 1.49, 24.08], [0.02, -0.0, 23.63], [0.01, 3.0, 23.1], [1.28, 0.74, 21.57], [2.6, 3.02, 21.57], [3.93, 0.73, 21.57], [-0.01, 3.0, 19.93], [2.6, 1.5, 19.65]], "largest_force_eV_per_A": 0.017}, "run_times": ["structure search with the learned potential PET-MAD and D3 (42 atoms): 116 s on 16 vCPUs (AMD EPYC).", "r²SCAN+rVV10 relaxation of a slab in our DFT code, 3 runs (24 to 42 atoms): 18 to 162 s each on 16 vCPUs (AMD EPYC).", "r²SCAN+rVV10 single point of a slab in our DFT code, 3 runs (24 to 42 atoms): 31 to 159 s each on 16 vCPUs (AMD EPYC).", "r²SCAN+rVV10 relaxation of a slab in our DFT code, 2 runs (18 atoms): 86 to 161 s each on 16 vCPUs (AMD EPYC).", "r²SCAN+rVV10 single point of a slab in our DFT code, 2 runs (18 atoms): 105 to 119 s each on 16 vCPUs (AMD EPYC, Intel Xeon)."]}